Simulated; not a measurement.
{"series": "Core levels after a step on several surfaces: first Hf(NEtMe)₄ binds at X–H and loses NEtMe as HNEtMe; and in this step one grafted NEtMe takes a hydrogen from another and leaves as HNEtMe", "what_changes": "the surface", "about": "These values are gathered from the members' own records, and the series may have further members that aren't given here. A pair of members is compared in the methods that have both. The methods disagree on it if two put it in opposite orders, each by more than any stated margin, and it's otherwise too close to tell if one is within that margin. Signs are counted likewise. A percentage is null where the mean size is within the margin. Agreement between methods doesn't show that they're right.", "quantities": [{"quantity": "Hf 4f7/2 binding energy from the clean face's vacuum level, in eV", "methods_and_checks": ["Plane-wave PAW DFT in VASP 6.6.1, as the difference of total energies with and without a core hole, corrected on a surface for the hole's periodic images. Each functional takes the same structure, which r²SCAN+rVV10 in our DFT code relaxed, mostly from a learned potential's proposal. Each element's binding energies are tied to one measured line, so the functionals' agreement on their size shows little, and it's their changes between members that test them. The runs have a frozen core, and on our test molecules r²SCAN's 2p shifts of Al, Si, P and S were on average 6 to 7% larger than all-electron PySCF's, by up to 0.6 eV, and some metals' were off by as large a share or more. A small shift whose initial- and final-state parts nearly cancel can be off by a larger one. A member with unlike atoms of an element gives the sort that its note names. Unless the quantity names an element, that atom can be of another element from one member to the next, as the one that binds comes first. Outside metals each face has its own zero, its vacuum level, so a change of binding energy between faces includes that of their potentials, and spectra wouldn't show it as it stands. Members can differ in their site and coverage, and their own records have the known errors."], "members": [{"member": "hydroxylated monoclinic HfO₂(-111), with 2.3 terminal OH and 2.3 bridging OH per nm²", "note": "4f7/2 of Hf in C6H15HfN2, bonded to 2 N and C, and to 2 O of the surface; its sort is unchecked against measurements", "r²SCAN": 20.43, "HSE06": 20.38, "PBEsol": 20.18}, {"member": "α-cristobalite SiO₂(101) with 4.9 single silanols per nm²", "note": "4f7/2 of Hf in C6H15HfN2, bonded to 2 N and C, and to 2 O of the surface; its own record has a doubt; its sort is unchecked against measurements", "r²SCAN": 20.86, "HSE06": 20.83, "PBEsol": 20.62}], "agreement": {"margin": 0.1, "all methods": {"on_each_member's_sign": {"agree": 2, "disagree": 0}, "on_each_pair's_order": {"agree": 1, "disagree": 0}}, "HSE06 against r²SCAN": {"on_each_member's_sign": {"agree": 2, "disagree": 0}, "on_each_pair's_order": {"agree": 1, "disagree": 0}, "mean_difference": -0.04, "mean_absolute_difference_as_percent_of_the_mean_size": 0.2, "mean_absolute_difference_in_changes_between_members_as_percent_of_their_mean_size": 4.7}, "PBEsol against r²SCAN": {"on_each_member's_sign": {"agree": 2, "disagree": 0}, "on_each_pair's_order": {"agree": 1, "disagree": 0}, "mean_difference": -0.245, "mean_absolute_difference_as_percent_of_the_mean_size": 1.2, "mean_absolute_difference_in_changes_between_members_as_percent_of_their_mean_size": 2.3}}}, {"quantity": "N 1s binding energy from the clean face's vacuum level, in eV", "methods_and_checks": ["Plane-wave PAW DFT in VASP 6.6.1, as the difference of total energies with and without a core hole, corrected on a surface for the hole's periodic images. Each functional takes the same structure, which r²SCAN+rVV10 in our DFT code relaxed, mostly from a learned potential's proposal. Each element's binding energies are tied to one measured line, so the functionals' agreement on their size shows little, and it's their changes between members that test them. The runs have a frozen core, and on our test molecules r²SCAN's 2p shifts of Al, Si, P and S were on average 6 to 7% larger than all-electron PySCF's, by up to 0.6 eV, and some metals' were off by as large a share or more. A small shift whose initial- and final-state parts nearly cancel can be off by a larger one. A member with unlike atoms of an element gives the sort that its note names. Unless the quantity names an element, that atom can be of another element from one member to the next, as the one that binds comes first. Outside metals each face has its own zero, its vacuum level, so a change of binding energy between faces includes that of their potentials, and spectra wouldn't show it as it stands. Members can differ in their site and coverage, and their own records have the known errors."], "members": [{"member": "hydroxylated monoclinic HfO₂(-111), with 2.3 terminal OH and 2.3 bridging OH per nm²", "note": "1s of N in C6H15HfN2, bonded to 2 C and Hf, and to Hf of the surface; the mean of 1 at 402.72 and 1 at 403.25 in r²SCAN; its sort is unchecked against measurements", "r²SCAN": 402.98, "HSE06": 403.07, "PBEsol": 403.15}, {"member": "α-cristobalite SiO₂(101) with 4.9 single silanols per nm²", "note": "1s of N in C6H15HfN2, bonded to 2 C and Hf; the mean of 1 at 402.51 and 1 at 403.16 in r²SCAN; its own record has a doubt; its sort is unchecked against measurements", "r²SCAN": 402.83, "HSE06": 402.89, "PBEsol": 403.04}], "agreement": {"margin": 0.1, "all methods": {"on_each_member's_sign": {"agree": 2, "disagree": 0}, "on_each_pair's_order": {"agree": 1, "disagree": 0}}, "HSE06 against r²SCAN": {"on_each_member's_sign": {"agree": 2, "disagree": 0}, "on_each_pair's_order": {"agree": 1, "disagree": 0}, "mean_difference": 0.075, "mean_absolute_difference_as_percent_of_the_mean_size": 0.0, "mean_absolute_difference_in_changes_between_members_as_percent_of_their_mean_size": 20.0}, "PBEsol against r²SCAN": {"on_each_member's_sign": {"agree": 2, "disagree": 0}, "on_each_pair's_order": {"agree": 1, "disagree": 0}, "mean_difference": 0.19, "mean_absolute_difference_as_percent_of_the_mean_size": 0.0, "mean_absolute_difference_in_changes_between_members_as_percent_of_their_mean_size": 26.7}}}, {"quantity": "C 1s binding energy from the clean face's vacuum level, in eV", "methods_and_checks": ["Plane-wave PAW DFT in VASP 6.6.1, as the difference of total energies with and without a core hole, corrected on a surface for the hole's periodic images. Each functional takes the same structure, which r²SCAN+rVV10 in our DFT code relaxed, mostly from a learned potential's proposal. Each element's binding energies are tied to one measured line, so the functionals' agreement on their size shows little, and it's their changes between members that test them. The runs have a frozen core, and on our test molecules r²SCAN's 2p shifts of Al, Si, P and S were on average 6 to 7% larger than all-electron PySCF's, by up to 0.6 eV, and some metals' were off by as large a share or more. A small shift whose initial- and final-state parts nearly cancel can be off by a larger one. A member with unlike atoms of an element gives the sort that its note names. Unless the quantity names an element, that atom can be of another element from one member to the next, as the one that binds comes first. Outside metals each face has its own zero, its vacuum level, so a change of binding energy between faces includes that of their potentials, and spectra wouldn't show it as it stands. Members can differ in their site and coverage, and their own records have the known errors."], "members": [{"member": "hydroxylated monoclinic HfO₂(-111), with 2.3 terminal OH and 2.3 bridging OH per nm²", "note": "1s of C in C6H15HfN2, bonded to 3 H and N; its sort is unchecked against measurements", "r²SCAN": 290.55, "HSE06": 290.61, "PBEsol": 290.49}, {"member": "α-cristobalite SiO₂(101) with 4.9 single silanols per nm²", "note": "1s of C in C6H15HfN2, bonded to 3 H and N; its own record has a doubt; its sort is unchecked against measurements", "r²SCAN": 290.5, "HSE06": 290.52, "PBEsol": 290.52}], "agreement": {"margin": 0.1, "all methods": {"on_each_member's_sign": {"agree": 2, "disagree": 0}, "on_each_pair's_order": {"agree": 0, "disagree": 0, "too_close_to_tell": 1}}, "HSE06 against r²SCAN": {"on_each_member's_sign": {"agree": 2, "disagree": 0}, "on_each_pair's_order": {"agree": 0, "disagree": 0, "too_close_to_tell": 1}, "mean_difference": 0.04, "mean_absolute_difference_as_percent_of_the_mean_size": 0.0, "mean_absolute_difference_in_changes_between_members_as_percent_of_their_mean_size": null}, "PBEsol against r²SCAN": {"on_each_member's_sign": {"agree": 2, "disagree": 0}, "on_each_pair's_order": {"agree": 0, "disagree": 0, "too_close_to_tell": 1}, "mean_difference": -0.02, "mean_absolute_difference_as_percent_of_the_mean_size": 0.0, "mean_absolute_difference_in_changes_between_members_as_percent_of_their_mean_size": null}}}, {"quantity": "shift from the substrate's own line, of a surface atom that the species has changed, in eV", "methods_and_checks": ["Plane-wave PAW DFT in VASP 6.6.1, as the difference of total energies with and without a core hole, corrected on a surface for the hole's periodic images. Each functional takes the same structure, which r²SCAN+rVV10 in our DFT code relaxed, mostly from a learned potential's proposal. Each element's binding energies are tied to one measured line, so the functionals' agreement on their size shows little, and it's their changes between members that test them. The runs have a frozen core, and on our test molecules r²SCAN's 2p shifts of Al, Si, P and S were on average 6 to 7% larger than all-electron PySCF's, by up to 0.6 eV, and some metals' were off by as large a share or more. A small shift whose initial- and final-state parts nearly cancel can be off by a larger one. A member with unlike atoms of an element gives the sort that its note names. Unless the quantity names an element, that atom can be of another element from one member to the next, as the one that binds comes first. Outside metals each face has its own zero, its vacuum level, so a change of binding energy between faces includes that of their potentials, and spectra wouldn't show it as it stands. Members can differ in their site and coverage, and their own records have the known errors."], "members": [{"member": "hydroxylated monoclinic HfO₂(-111), with 2.3 terminal OH and 2.3 bridging OH per nm²", "note": "4f7/2 of surface Hf bonded to 6 O, and to N of the species; its own record has a doubt; its sort is unchecked against measurements. Its energy was slow to settle, probably as electrons drifted into a level that the hole pulls down, so every functional's value may include some or all of that transfer.", "HSE06": -0.11, "PBEsol": -0.19}, {"member": "α-cristobalite SiO₂(101) with 4.9 single silanols per nm²", "note": "1s of surface O bonded to Si, and to Hf of the species; its own record has a doubt; its sort is unchecked against measurements", "r²SCAN": -1.67, "HSE06": -1.66, "PBEsol": -1.6}]}]}